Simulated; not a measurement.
{"material": "amorphous SiO₂/largely crystalline HfO₂ with an oxide layer of 75% Be and 25% Ta", "family": "dipole layers between amorphous silica and largely crystalline hafnia", "design": {"dopant": "Be", "codopant": "Ta", "share": 25}, "added_cations_1e14_per_cm2": {"Be": 5.44, "Ta": 1.81}, "method": "Learned potentials made this structure. NEP89 quenched the two films, and PET-MAD relaxed them, and then, with every mass set to 25 u, melted the middle of the stack at 5000 K, held it at 3200 K for 4.5 ps, cooled it to 1400 K in 9 ps and then to 100 K, and relaxed it. r²SCAN at 500 eV (PAW, Γ point, dipole correction) then relaxed it for up to 12 steps, towards 0.12 eV/Å. Atoms tagged 0 stayed where the potentials put them, and those tagged 2 moved as one body. The undoped stacks' and crystalline oxides' values were calculated beforehand in the DFT code, with the same PAW files. A threshold shift is the vacuum step of a blank, which is the same stack with a layer of HfO₂, less this stack's.", "check_against_measurements": "This method missed its check: for six elements, differences between mean shifts were 0.32 V off, where 0.25 was allowed and predicting no change gives 0.44. That supports a large change's direction, and not its size. The other quantities are unchecked. No measured shift was compared for Be.", "limits": "There is no silicon channel, gate metal or fixed charge, and the layer was put at the interface by hand. The potentials have no explicit long-range electrostatics. PET-MAD's energies favour large dipoles more than r²SCAN's do, so it probably exaggerates differences between layers. The slab's free faces can set its gap. The melt's height is fixed by an assumed volume for each oxide, which the added thickness mostly repeats.", "note": "This is one small glass. Its step scatters from glass to glass by 0.6 to 1.2 V, depending on the layer, so only the mean of many is a prediction. A state's shares are as the DFT code divides it among the atoms, and another division would give other shares.", "zero_of_the_shifts": "The blank only adds HfO₂ to HfO₂, which should shift nothing, yet its vacuum step lies 0.26 ± 0.05 V from that of the stack with no layer, for an unknown cause. So the zero of these shifts is unsure by about that much, and those from the blank were mostly more negative than the measured ones.", "threshold_shift_of_all_cells_V": {"mean": 0.172, "standard_error": 0.075, "cells": 128, "mean_from_the_stack_with_no_layer": 0.437}, "r2SCAN": {"vacuum_step_hafnia_less_silica_eV": -1.963, "slab_gap_eV": 4.031, "highest_filled_state_shares": {"O": 0.94, "Si": 0.02, "Hf": 0.01, "Be": 0.03, "Ta": 0.01}, "lowest_empty_state_shares": {"O": 0.4, "Si": 0.0, "Hf": 0.59, "Be": 0.0, "Ta": 0.01}, "threshold_shift_V": 0.323, "largest_force_left_eV_per_angstrom": 0.176, "dopants": {"Be": {"effective_coordination_number": 3.17, "oxygen_bond_angstrom": 1.584, "share_of_its_oxygens_on_Si": 0.69, "share_of_its_oxygens_on_Hf": 0.31}, "Ta": {"effective_coordination_number": 4.63, "oxygen_bond_angstrom": 1.924, "share_of_its_oxygens_on_Si": 0.09, "share_of_its_oxygens_on_Hf": 0.82}}, "Si_O_Si_bridges": 41, "oxygens_on_one_Si": 15, "O_O_bonds": 0}, "HSE06_on_that_structure": {"vacuum_step_hafnia_less_silica_eV": -2.127, "slab_gap_eV": 5.078}, "structure_from_the_learned_potentials": {"cell_angstrom": [10.5, 10.5, 28.0], "elements": "O O Si O Si O Si O O O O Si O Si O O Si O O O O O O Si O O O O Si O O O Si Si Si O O Si O O Si O Si O O Si Si O O Si O Si Si O Si Si O O O O O O O O O O O Si O O Si Si O O Hf Hf O O O Hf Hf O O O O Hf Hf O Hf O Hf Hf O O O O O O O Hf Hf O O O O O O O O O Hf Hf O O O Hf Hf O O Hf O Hf O O O O Hf O Hf Hf O Hf Hf O O O O O Hf O Hf O O O O O O O O Be O Ta Be O Be O Be Be O Be Ta O O", "tags": "0000110011101101010100000011000010000101101100111010111101000110010010101112212211121221222121112122111121111221121212222122211122211222121212211111111111111111111", "positions_angstrom": [[2.664, 7.051, 7.421], [5.564, 3.476, 7.892], [6.219, 0.589, 6.922], [2.446, 10.055, 8.832], [1.48, 2.301, 13.706], [5.503, 0.811, 10.178], [6.163, 3.412, 6.391], [1.375, 8.033, 5.388], [4.678, 7.6, 14.18], [10.138, 4.388, 11.713], [0.201, 6.894, 12.418], [8.824, 4.387, 7.21], [5.076, 8.991, 17.09], [5.665, 2.248, 11.0], [7.292, 1.156, 8.034], [1.909, 5.46, 11.056], [5.41, 6.345, 5.898], [4.098, 6.969, 9.823], [6.736, 7.254, 5.589], [10.442, 9.896, 9.961], [0.376, 8.959, 7.639], [8.032, 5.595, 7.889], [9.531, 3.603, 8.45], [0.558, 3.048, 8.472], [3.46, 4.846, 8.47], [6.916, 9.828, 6.187], [5.454, 2.242, 12.591], [7.282, 2.296, 10.545], [0.179, 8.973, 6.041], [4.008, 6.889, 5.204], [3.392, 2.081, 8.492], [5.607, 4.732, 5.574], [1.134, 4.03, 11.278], [7.649, 8.38, 6.38], [3.836, 6.4, 8.348], [9.908, 4.815, 6.069], [5.872, 1.86, 5.925], [9.126, 9.135, 10.56], [5.21, 6.528, 7.497], [1.405, 7.841, 10.016], [7.887, 1.236, 15.18], [7.77, 8.082, 7.99], [5.329, 6.916, 10.902], [9.005, 7.556, 10.006], [9.162, 8.438, 5.742], [3.307, 0.58, 7.87], [7.89, 6.857, 9.0], [6.654, 6.617, 10.012], [4.648, 3.826, 14.983], [0.934, 4.253, 5.963], [1.914, 3.16, 12.399], [4.21, 3.451, 8.756], [7.088, 0.902, 9.657], [5.179, 8.322, 11.717], [1.097, 9.169, 9.091], [4.052, 8.466, 12.929], [0.987, 2.714, 5.342], [4.704, 3.37, 10.316], [1.383, 4.032, 7.493], [1.86, 5.415, 5.33], [4.829, 0.07, 7.618], [1.162, 3.104, 9.944], [7.881, 10.082, 10.116], [2.594, 0.757, 6.415], [7.766, 3.491, 6.41], [3.042, 1.663, 14.194], [0.278, 0.039, 5.534], [2.464, 6.873, 5.801], [5.275, 5.749, 12.049], [0.528, 1.597, 7.723], [1.585, 7.009, 11.416], [1.073, 1.298, 6.194], [6.664, 6.138, 15.257], [2.249, 6.021, 18.835], [7.994, 4.775, 18.855], [2.452, 8.726, 22.375], [0.982, 8.729, 20.982], [7.99, 1.297, 16.801], [8.952, 8.737, 20.775], [2.454, 1.724, 22.375], [8.977, 8.749, 18.565], [3.704, 9.918, 13.444], [6.313, 5.527, 18.145], [1.306, 10.477, 22.796], [2.934, 5.533, 14.137], [2.453, 5.222, 22.373], [10.37, 3.475, 21.26], [4.945, 0.143, 19.086], [7.706, 5.228, 22.359], [3.751, 6.975, 22.745], [5.116, 6.976, 21.27], [3.734, 1.992, 18.49], [3.75, 10.475, 22.75], [4.873, 3.48, 19.239], [9.233, 9.096, 12.16], [10.205, 2.432, 13.693], [8.953, 1.726, 20.777], [1.085, 5.612, 16.371], [0.985, 5.225, 20.976], [5.114, 10.476, 21.272], [0.544, 5.38, 18.272], [1.111, 0.636, 13.449], [1.974, 10.246, 15.656], [2.883, 3.679, 17.597], [3.698, 8.73, 20.789], [9.369, 7.925, 14.569], [9.968, 6.92, 19.084], [7.662, 10.265, 18.68], [2.484, 0.424, 18.502], [6.228, 8.727, 20.976], [5.117, 3.475, 21.269], [4.936, 5.656, 13.971], [9.171, 5.062, 14.006], [6.23, 1.724, 20.983], [9.914, 9.27, 16.792], [10.371, 6.976, 21.258], [3.62, 8.968, 18.676], [9.003, 6.98, 22.728], [6.56, 10.474, 22.794], [7.705, 8.728, 22.361], [8.956, 5.228, 20.774], [6.171, 0.201, 17.347], [1.306, 3.476, 22.796], [9.001, 10.479, 22.738], [3.702, 1.723, 20.789], [10.18, 3.642, 19.087], [9.147, 1.62, 18.528], [6.4, 0.52, 15.136], [7.708, 1.725, 22.365], [10.368, 10.479, 21.262], [3.75, 3.472, 22.745], [4.923, 1.956, 14.444], [8.622, 6.268, 15.524], [6.23, 5.228, 20.975], [6.561, 3.48, 22.79], [1.308, 6.974, 22.791], [4.737, 7.214, 19.011], [9.001, 3.478, 22.73], [5.808, 7.07, 16.941], [3.702, 5.222, 20.789], [4.026, 5.231, 18.606], [0.984, 1.727, 20.98], [6.562, 6.978, 22.789], [9.04, 5.208, 17.179], [1.903, 8.597, 17.901], [10.218, 10.348, 19.142], [4.117, 5.913, 16.619], [1.557, 3.277, 15.065], [0.177, 1.496, 17.245], [2.5, 0.102, 14.146], [9.06, 0.184, 14.636], [1.11, 10.305, 17.233], [10.14, 0.891, 13.722], [7.814, 2.663, 14.473], [9.066, 3.433, 13.942], [2.69, 7.742, 12.328], [9.967, 5.489, 12.685], [9.798, 8.04, 13.026], [7.607, 2.954, 18.765], [9.428, 9.273, 15.32], [2.582, 4.661, 15.725], [7.764, 7.735, 17.16], [4.819, 1.617, 16.875]]}, "structure_after_r2SCAN": {"cell_angstrom": [10.5, 10.5, 28.0], "elements": "O O Si O Si O Si O O O O Si O Si O O Si O O O O O O Si O O O O Si O O O Si Si Si O O Si O O Si O Si O O Si Si O O Si O Si Si O Si Si O O O O O O O O O O O Si O O Si Si O O Hf Hf O O O Hf Hf O O O O Hf Hf O Hf O Hf Hf O O O O O O O Hf Hf O O O O O O O O O Hf Hf O O O Hf Hf O O Hf O Hf O O O O Hf O Hf Hf O Hf Hf O O O O O Hf O Hf O O O O O O O O Be O Ta Be O Be O Be Be O Be Ta O O", "tags": "0000110011101101010100000011000010000101101100111010111101000110010010101112212211121221222121112122111121111221121212222122211122211222121212211111111111111111111", "positions_angstrom": [[2.664, 7.051, 7.421], [5.564, 3.476, 7.892], [6.219, 0.589, 6.922], [2.446, 10.055, 8.832], [1.174, 2.028, 13.362], [5.49, 0.778, 10.101], [6.163, 3.412, 6.391], [1.375, 8.033, 5.388], [4.547, 7.433, 14.25], [10.192, 4.389, 11.477], [0.165, 6.859, 12.311], [8.824, 4.387, 7.21], [4.66, 8.928, 16.689], [5.608, 2.19, 10.96], [7.292, 1.156, 8.034], [1.99, 5.454, 11.038], [5.41, 6.345, 5.898], [4.1, 7.022, 9.806], [6.736, 7.254, 5.589], [10.454, 9.947, 9.887], [0.376, 8.959, 7.639], [8.032, 5.595, 7.889], [9.531, 3.603, 8.45], [0.558, 3.048, 8.472], [3.46, 4.846, 8.47], [6.916, 9.828, 6.187], [5.289, 2.046, 12.509], [7.239, 2.28, 10.569], [0.179, 8.973, 6.041], [4.008, 6.889, 5.204], [3.392, 2.081, 8.492], [5.607, 4.732, 5.574], [1.209, 4.006, 11.187], [7.649, 8.38, 6.38], [3.836, 6.4, 8.348], [9.908, 4.815, 6.069], [5.872, 1.86, 5.925], [9.16, 9.2, 10.505], [5.21, 6.528, 7.497], [1.394, 7.846, 10.008], [7.729, 1.065, 14.834], [7.77, 8.082, 7.99], [5.3, 6.88, 10.908], [8.967, 7.61, 10.051], [9.162, 8.438, 5.742], [3.307, 0.58, 7.87], [7.876, 6.862, 9.006], [6.65, 6.61, 10.034], [4.308, 3.543, 14.661], [0.934, 4.253, 5.963], [1.888, 3.009, 12.257], [4.21, 3.451, 8.756], [7.079, 0.912, 9.644], [5.194, 8.237, 11.822], [1.114, 9.171, 9.07], [4.04, 8.39, 13.001], [0.987, 2.714, 5.342], [4.694, 3.36, 10.31], [1.383, 4.032, 7.493], [1.86, 5.415, 5.33], [4.829, 0.07, 7.618], [1.269, 3.079, 9.873], [7.886, 10.117, 10.15], [2.594, 0.757, 6.415], [7.766, 3.491, 6.41], [2.637, 1.478, 14.171], [0.278, 0.039, 5.534], [2.464, 6.873, 5.801], [5.134, 5.659, 11.967], [0.528, 1.597, 7.723], [1.599, 6.992, 11.39], [1.073, 1.298, 6.194], [6.47, 5.888, 14.902], [1.951, 5.833, 18.368], [7.561, 4.753, 18.488], [2.13, 8.676, 21.992], [0.66, 8.679, 20.598], [7.76, 1.137, 16.462], [8.63, 8.688, 20.391], [2.132, 1.674, 21.991], [8.602, 8.682, 18.22], [3.716, 9.873, 13.526], [5.95, 5.5, 17.684], [0.984, 10.428, 22.412], [2.626, 5.37, 13.854], [2.131, 5.172, 21.989], [10.048, 3.426, 20.876], [4.672, 0.053, 18.717], [7.385, 5.178, 21.976], [3.429, 6.925, 22.362], [4.794, 6.927, 20.886], [3.526, 1.874, 18.102], [3.428, 10.426, 22.367], [4.588, 3.415, 18.851], [9.431, 9.286, 12.124], [9.972, 2.054, 13.013], [8.631, 1.677, 20.394], [0.685, 5.44, 16.004], [0.663, 5.175, 20.593], [4.792, 10.427, 20.888], [0.18, 5.315, 17.942], [0.99, 0.343, 13.035], [1.572, 9.924, 15.33], [2.638, 3.483, 17.137], [3.376, 8.681, 20.406], [9.104, 7.763, 14.284], [9.659, 6.898, 18.734], [7.357, 10.251, 18.422], [2.224, 0.361, 18.065], [5.906, 8.678, 20.592], [4.795, 3.426, 20.886], [4.634, 5.357, 13.834], [9.074, 4.832, 13.686], [5.908, 1.675, 20.599], [9.592, 9.116, 16.498], [10.05, 6.927, 20.874], [3.312, 8.887, 18.304], [8.681, 6.93, 22.344], [6.238, 10.425, 22.41], [7.383, 8.678, 21.978], [8.634, 5.179, 20.391], [5.96, -0.009, 16.985], [0.984, 3.427, 22.412], [8.68, 10.43, 22.354], [3.38, 1.674, 20.405], [9.901, 3.549, 18.717], [8.865, 1.587, 18.156], [6.246, 0.315, 14.793], [7.386, 1.676, 21.982], [10.046, 10.43, 20.879], [3.428, 3.422, 22.362], [4.569, 1.595, 14.265], [8.407, 6.027, 15.11], [5.908, 5.178, 20.592], [6.239, 3.43, 22.407], [0.987, 6.924, 22.407], [4.381, 7.132, 18.635], [8.679, 3.428, 22.347], [5.431, 7.055, 16.367], [3.38, 5.173, 20.405], [3.765, 5.148, 18.155], [0.662, 1.678, 20.597], [6.24, 6.929, 22.405], [8.689, 5.207, 16.887], [1.532, 8.507, 17.703], [9.91, 10.289, 18.772], [3.822, 5.727, 16.176], [1.006, 3.143, 14.656], [-0.104, 1.393, 16.87], [2.24, -0.089, 13.968], [8.887, 0.001, 14.321], [0.769, 10.178, 16.926], [9.916, 0.369, 13.031], [7.753, 2.508, 14.173], [8.972, 3.149, 13.495], [2.664, 7.756, 12.34], [9.947, 5.413, 12.496], [9.765, 7.997, 12.884], [7.309, 2.923, 18.35], [9.126, 9.122, 15.038], [2.136, 4.415, 15.375], [7.284, 7.858, 16.826], [4.64, 1.448, 16.504]]}, "run_times": ["melt and quench of 2 cells with the learned potential PET-MAD, 64 runs (163 atoms): 3,108 to 7,064 s each on 4 vCPUs (AMD EPYC).", "r²SCAN relaxation, 128 runs (163 atoms): 104 to 1,560 s each on 16 vCPUs (AMD EPYC, Intel Xeon).", "HSE06 single point, 4 runs (163 atoms): 369 to 661 s each on 16 vCPUs (AMD EPYC, Intel Xeon)."]}